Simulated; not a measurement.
{"step": "Rh(CH2CHCHCH2)(Cp)* → Rh(cyclo[CCHCHCHCH])(CH2CHCHCH2)* + H*", "abbreviations": {"Cp": "cyclopentadienyl, C5H5"}, "face": "Rh(100)", "about": "Part of a network of reactions for the thermal atomic layer deposition of Rh on itself. The slab was cut from the crystal at rev-vdW-DF2's lattice (a = 3.811 Å), and is 7.6 Å thick, with its lowest 60% of atoms held. In rev-vdW-DF2 its surface energy is 14% above that of the lowest face that was tried, (111). In rev-vdW-DF2's tests of this slab with Cl, CO and an adatom, a finer k-mesh than the energies' moved an energy of adsorption by up to 0.01 eV (0.6%), a wider cell (where the site was the same) by 0.007 eV (0.4%), and more held layers by 0.02 eV (1.1%), where the percentages are of those energies' mean size.", "method": "Plane-wave PAW DFT in our DFT code. rev-vdW-DF2 made the structures and vibrations, from starts that learned potentials proposed, and r²SCAN+rVV10, optB88-vdW and RPBE are single points on those structures. optB88-vdW is close kin to rev-vdW-DF2, so their agreement shows little, and RPBE has no dispersion, so it binds large fragments too weakly. A star marks what is adsorbed. Each fragment is alone in its cell on a clean face, where a film that grows is crowded and rough. Energies are electronic, with no zero-point energy unless they say so. The slab is Rh125, with its lowest 75 atoms held, in a cell of 1.82 nm² by 25 Å, with a dipole correction. Its k-mesh is 2×2 shifted for structures and 3×3 shifted for energies, which are extrapolated from a Gaussian smearing of 0.2 eV. Each energy had a search for lower electronic states. rev-vdW-DF2's also tested for a magnet, and the other methods have spin only where it found one. Wavenumbers are with the slab held still, so by the reduced mass the stretch of a bond to one of its atoms is too low, by up to about half where that atom is much the lighter. Reactants and products are each at their lowest found, and apart, from runs that aren't among those timed here. For a metal complex that any cycle doses, a whole silane, H2, O2, O3 and N2O, that is only among the forms in which it lands from the gas. Free molecules and solids were relaxed in rev-vdW-DF2 too, in cells and meshes of their own, and each method has one cutoff for them and the slab. Atoms count as bonded within 1.22 times the sum of their covalent radii plus 0.1 Å, and hollows of different stacking aren't told apart.", "search": "The learned potential PET-MAD began 18 scans and 40 guesses with the bonds half made, and refined the lowest, which it also tried at 24 other places. Another learned potential climbed from 32 copies of the lowest tops. DFT tried 4 of the lowest paths, and a lower one may exist. Moves between sites and conformers are taken to be faster than the step. One calculator jumped between all these structures, which is the likely cause of any warning on its trajectory's energy.", "known_errors": ["Against 15 barriers of small molecules on Ru, Rh, Ir and NiAl, derived from measurements (three are those of functionals that match molecular beams, one of them RPBE), the mean absolute error was 0.41 eV (46% of the mean size) in rev-vdW-DF2, 0.50 (55%) in r²SCAN+rVV10, 0.35 (39%) in optB88-vdW and 0.16 (18%) in RPBE. On average rev-vdW-DF2 put the 7 from the gas 0.56 eV (77%) too low, the 5 splittings on the surface 0.29 eV (31%) too low and the 3 recombinations 0.28 eV (22%) too high. In rev-vdW-DF2, 29 differences between them of over 0.2 eV (0.87 on average) were 58% off, and 86% had the right sign. So rev-vdW-DF2 missed our pass mark (0.2 eV and 25%, with differences under 50% off and 85% right in sign). RPBE met it. Trends between faces are barely tested. No measured case had a halogen, a precursor or a large ligand, or was on Mo or a silicide.", "In all 26 whole reactions that were checked against tabulated enthalpies (of metal halides, carbonyls and RuO₄), all four methods put the way from the gaseous precursor to the film too far uphill, by a mean 1.6 to 1.9 eV a molecule (47% to 57% of the mean size). Their spread doesn't show this error, and how it's shared among the steps is unknown.", "A random 162 steps were searched again on PET-MAD alone, about three times as hard and from another seed. In rev-vdW-DF2 its top was over 0.1 eV lower (about 14% of a typical barrier) in 24, and that much higher in 11. Only 10 of the lower ones were converged saddles that lead to the products, and those were at most 0.5 eV lower.", "As a test of the program alone, VASP made r²SCAN+rVV10 single points on the same structures for 1099 steps of smaller fragments without spin. Its barriers differed from our DFT code's by a mean 0.004 eV (0.6% of their mean size), and by at most 0.03."], "outcome": "The top is a saddle that was converged on DFT's forces, with a negative curvature along its mode. DFT relaxations from its two sides gave the structures before and after it. Those could stop at 0.05 eV/Å, so either may be a shelf and no true minimum.", "top_above_the_reactants_eV": {"rev-vdW-DF2": 0.47, "r²SCAN+rVV10": 0.42, "optB88-vdW": 0.51, "RPBE": 0.52, "range": "0.10 eV, 21% of their mean size (0.09 eV without RPBE)"}, "top_above_the_free_molecule_eV": {"rev-vdW-DF2": -3.51, "r²SCAN+rVV10": -4.21, "optB88-vdW": -3.31, "RPBE": -0.73, "range": "3.48 eV, 118% of their mean size (0.90 eV without RPBE)", "signs": "agree"}, "reaction_energy_eV": {"rev-vdW-DF2": -0.65, "r²SCAN+rVV10": -0.67, "optB88-vdW": -0.7, "RPBE": -0.8, "range": "0.15 eV, 21% of their mean size (0.05 eV without RPBE)", "signs": "agree"}, "rates": {"about": "By transition-state theory, at kT/h over the highest in free energy of the top and the two sides, with no tunnelling, diffusion or count of equivalent paths. Where two fragments meet, a constant is per site, and is to be multiplied by both coverages. The adsorbate's atoms vibrate harmonically on a rigid slab, with imaginary modes and those under 50 cm⁻¹ raised to that, which understates the entropy of what is loosely bound.", "°C": [200, 300, 400], "forward": {"rev-vdW-DF2_zero_point_change_to_the_top_eV": -0.1, "rev-vdW-DF2_prefactor_over_the_top_at_300_°C_per_s": "3.9e+12", "log10_rate_constant_per_s": {"rev-vdW-DF2": [8.6, 9.3, 9.9], "r²SCAN+rVV10": [9.1, 9.8, 10.2], "optB88-vdW": [8.1, 8.9, 9.5], "RPBE": [8.1, 8.9, 9.5], "range": [1.0, 0.9, 0.7], "range_without_RPBE": [1.0, 0.9, 0.7]}}, "backward": {"rev-vdW-DF2_zero_point_change_to_the_top_eV": -0.03, "rev-vdW-DF2_prefactor_over_the_top_at_300_°C_per_s": "1.2e+12", "log10_rate_constant_per_s": {"rev-vdW-DF2": [0.5, 2.5, 3.9], "r²SCAN+rVV10": [0.8, 2.8, 4.1], "optB88-vdW": [-0.5, 1.7, 3.3], "RPBE": [-1.6, 0.8, 2.4], "range": [2.4, 2.0, 1.7], "range_without_RPBE": [1.3, 1.1, 0.8]}}, "from_the_gas": {"about": "Of an ideal gas that is trapped at every collision, and then either leaves or takes this step, on 15 sites a nm².", "collisions_per_site_and_s_at_10_Pa": [5400.0, 4900.0, 4500.0], "log10_chance_per_collision": {"rev-vdW-DF2": [0.0, 0.0, 0.0], "r²SCAN+rVV10": [0.0, 0.0, 0.0], "optB88-vdW": [0.0, 0.0, 0.0], "RPBE": [0.0, 0.0, 0.0], "range": [0.0, 0.0, 0.0], "range_without_RPBE": [0.0, 0.0, 0.0]}}}, "in_rev-vdW-DF2": {"apart": {"Rh(CH2CHCHCH2)(Cp)*": "Rh to 4 Rh; C to 1 Rh (×5); C to 2 Rh (×2); H to 1 Rh", "Rh(cyclo[CCHCHCHCH])(CH2CHCHCH2)*": "Rh to 4 Rh; C to 1 Rh (×7)", "H*": "H to 2 Rh"}, "along_the_path": {"before": {"eV_against_the_top_on_the_structures_mesh": -0.16, "parting_C16–H17_Å": 1.16, "bonded": "Rh to 4 Rh; C to 1 Rh (×5); C to 2 Rh (×2); H to 1 Rh (×2)"}, "top": {"eV_against_the_top_on_the_structures_mesh": 0.0, "parting_C16–H17_Å": 1.54, "bonded": "Rh to 4 Rh; C to 1 Rh (×5); C to 2 Rh (×2); H to 1 Rh"}, "after": {"eV_against_the_top_on_the_structures_mesh": -0.56, "parting_C16–H17_Å": 2.69, "bonded": "Rh to 4 Rh; C to 1 Rh (×5); C to 2 Rh (×2); H to 1 Rh; H to 2 Rh"}}, "at_the_top": {"bonds_to_the_slab_Å": {"Rh1–Rh(s)": [2.54, 2.59, 2.6, 2.63], "C2–Rh(s)": [2.12], "C5–Rh(s)": [2.29], "C7–Rh(s)": [2.18], "C9–Rh(s)": [2.13], "C14–Rh(s)": [2.16, 2.41], "C16–Rh(s)": [2.02, 2.15], "H17–Rh(s)": [1.62], "C18–Rh(s)": [2.32]}, "own_bonds_Å": {"C2–C5": 1.45, "C5–C7": 1.43, "Rh1–C9": 2.34, "C7–C9": 1.47, "Rh1–H11": 1.88, "C9–H11": 1.16, "Rh1–C12": 2.2, "C12–C14": 1.48, "C14–C16": 1.5, "C16–C18": 1.44, "Rh1–C20": 2.16, "C12–C20": 1.43, "C18–C20": 1.46}, "bader_charge_e": -0.39, "bader_charges_e": {"Rh1": 0.18, "C2": -0.11, "C5": -0.07, "C7": -0.07, "C9": -0.17, "C12": -0.09, "C14": -0.15, "C16": -0.17, "C18": -0.08, "C20": -0.09}, "work_function_eV": {"clean": 5.37, "with_it": 4.51}, "d_band_centre_of_the_bonded_atoms_when_clean_eV": -1.69, "largest_move_of_a_slab_atom_Å": 0.27, "wavenumbers_cm-1": "761i 78 90 114 122 144 156 185 215 236 283 304 319 329 366 382 429 459 509 525 542 566 643 704 754 760 783 791 795 838 855 869 876 930 947 987 1007 1007 1037 1041 1103 1131 1186 1199 1238 1271 1294 1320 1347 1355 1390 1427 1850 2299 2569 2945 2985 3008 3023 3041 3086 3105 3110", "structure_Å": "Rh1 0.00 0.00 1.79; C2 -3.68 -0.94 2.13; H3 -4.40 -1.62 2.58; H4 -2.64 -1.18 2.40; C5 -4.05 0.46 2.17; H6 -5.10 0.67 2.43; C7 -3.18 1.59 2.16; H8 -3.62 2.54 2.49; C9 -1.71 1.56 2.16; H10 -1.27 2.50 2.53; H11 -1.36 0.71 2.87; C12 1.79 -0.73 2.85; H13 1.62 -1.64 3.42; C14 2.82 -0.63 1.79; H15 3.73 -1.28 1.97; C16 3.05 0.83 1.57; H17 4.51 1.30 1.72; C18 2.18 1.56 2.46; H19 2.27 2.62 2.70; C20 1.45 0.60 3.28; H21 0.98 0.85 4.23; Rh(s) -1.18 -1.34 -0.01; Rh(s) -1.24 1.50 0.08; Rh(s) 1.56 -1.29 0.17; Rh(s) 1.50 1.51 0.25; Rh(s) -3.86 -1.28 0.05; Rh(s) -3.89 1.44 0.10; Rh(s) 4.28 -1.36 0.01; Rh(s) 4.31 1.45 0.12"}}, "notes": ["Whatever has over nine atoms other than H is in a wider cell than the rest. Each energy is taken against its own cell's clean slab."], "doubts": ["Some of these results are doubtful; see the notes after them."], "notes_on_the_results": {"doubts": ["Rh(CH2CHCHCH2)(Cp)* has a ring that lies on the slab, and holds its Rh by only one carbon, so it's well on the way to splitting.", "Rh(cyclo[CCHCHCHCH])(CH2CHCHCH2)* has a ring that lies on the slab, and holds its Rh by only one carbon, so it's well on the way to splitting.", "On PET-MAD the molecule broke as it landed in 17 of 112 tries, so it probably also has a faster way to split than this one."]}, "run_times": ["a search for a fragment's poses with the learned potential PET-MAD (146 atoms): 1,762 s on 16 vCPUs (AMD EPYC).", "a search for a step's saddles with the learned potential PET-MAD (146 atoms): 2,385 s on 16 vCPUs (Intel Xeon).", "rev-vdW-DF2 search for a saddle and its ends in our DFT code, with the learned potential PET-MAD choosing the steps, 2 runs (146 atoms): 3,035 to 3,190 s each on 16 vCPUs (AMD EPYC, Intel Xeon).", "rev-vdW-DF2 relaxation of a slab in our DFT code (125 atoms): 209 s on 16 vCPUs (Intel Xeon).", "a run of our DFT code that needed more memory, 2 runs (125 to 146 atoms): 318 to 912 s each on 16 vCPUs (AMD EPYC, Intel Xeon).", "rev-vdW-DF2 single point on a slab in our DFT code, with a search for lower electronic states, 2 runs (125 to 146 atoms): 821 to 1,073 s each on 32 vCPUs (Intel Xeon).", "r²SCAN+rVV10 single point on a slab in our DFT code, with a search for lower electronic states, 2 runs (125 to 146 atoms): 419 to 561 s each on 16 vCPUs (AMD EPYC, Intel Xeon).", "optB88-vdW single point on a slab in our DFT code, with a search for lower electronic states, 2 runs (125 to 146 atoms): 151 to 262 s each on 16 vCPUs (AMD EPYC, Intel Xeon).", "RPBE single point on a slab in our DFT code, with a search for lower electronic states, 2 runs (125 to 146 atoms): 153 to 285 s each on 16 vCPUs (Intel Xeon).", "rev-vdW-DF2 single point on a slab in our DFT code, with a search for lower electronic states (125 atoms): 210 s on 16 vCPUs (Intel Xeon).", "searches for saddles and their ends with a learned potential, and not DFT (146 atoms): 30 s on one shared H100.", "rev-vdW-DF2 force constants of an adsorbate by finite differences in our DFT code, 4 runs (146 atoms): 1,513 to 2,346 s each on 16 vCPUs (AMD EPYC, Intel Xeon)."]}